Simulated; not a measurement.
{"formula": "OsAl2", "space_group": "I4/mmm", "property": "relaxed structure and ground state", "method": {"name": "PBEsol", "program": "dft", "in_general": "The crystal is relaxed with density functional theory in a plane-wave PAW code, using PBEsol, a GGA functional, with spin. DFT starts from a learned potential's guess (PET-MAD or PET-OMat) where that lies near the starting structure, and from the starting structure too where the guess goes far. A few collinear magnetic orders are tried wherever a moment survives, and the relaxation keeps the starting symmetry unless such an order lowers it. All this is at 0 K, for perfectly ordered crystals, without zero-point energy, spin–orbit coupling, a Hubbard U or long-range dispersion forces."}, "structure": {"cell": {"a": 3.156, "c": 8.296}, "sites": [["Os", "2a", 0, 0, 0], ["Al", "4e", 0, 0, 0.3385]], "relaxed_in": "PBEsol", "starting_structure": "a calculated one from the Materials Project", "before_relaxation": {"space_group": "I4/mmm", "cell": {"a": 3.155, "c": 8.303}, "sites": [["Os", "2a", 0, 0, 0], ["Al", "4e", 0, 0, 0.3387]]}}, "values": {"volume_Å3_per_atom": 13.77, "density_g_per_cm3": 9.82, "formation_energy_eV_per_atom": -0.531, "band_gap_eV": 0.27, "least_direct_gap_eV": 1.23, "magnetic_order": "none"}, "notes_on_the_results": {"notes": ["Relaxed OsAl₂: space group I4/mmm, 3 atoms in the primitive cell, 13.77 Å³ per atom, 9.82 g/cm³", "Neighbours: Os has 10 Al (8 at 2.60 and 2 at 2.81 Å) and 4 Os at 3.16 Å. Al has 5 Os (4 at 2.60 and 1 at 2.81 Å) and 5 Al (4 at 2.67 and 1 at 2.68 Å).", "Formation energy: −0.531 eV per atom, from hcp Os (space group P6_3/mmc) and fcc Al (space group Fm-3m).", "Magnetism: no moments survive from a start with parallel spins.", "Band gap (PBEsol): 0.27 eV, indirect, from a point near k = (0.22, 0.22, 0) to a point near k = (0.32, 0.32, 1). The least direct gap is 1.23 eV, at a point near k = (0.5, 0.37, 0.5). Here k is in the reciprocal axes of the conventional cell."]}, "run_times": {"this_calculation": ["PBEsol single point, 3 runs (3 atoms): from 7 s (200 k-points, spin-polarised) to 8 s (864 k-points) on 4 vCPUs (Intel Xeon), summing to 22 s.", "PBEsol relaxation (3 atoms, 512 k-points, 7 steps): 8 s on 4 vCPUs (Intel Xeon).", "PBEsol single point with band energies, 3 runs (3 atoms, 512 k-points): from 5 s (bands at 56 k-points) to 6 s (bands at 286 k-points) on 4 vCPUs (Intel Xeon), summing to 16 s.", "Together these used 3.1 vCPU-minutes."]}}